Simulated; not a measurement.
{"formula": "Co3GeSb5", "space_group": "P2/m", "property": "Mössbauer parameters", "of": {"nucleus": "121Sb"}, "method": {"name": "r²SCAN", "program": "dft", "known_error": "In our tests its isomer shifts missed 16 measured ones by 0.5 mm/s on average, and its quadrupole couplings missed 83 measured ones of various elements, three of them Sb's, by 10% in the median."}, "notes": ["The parameters are for atoms at rest. Velocities are for the γ ray of 37.13 keV. The coupling is eQVzz, for the ground level's tabulated quadrupole moment Q of −543 mb (Stone, IAEA, INDC(NDS)-0833, 2021). A site's number counts its element's sites in the structure's order.", "The hyperfine field rests on the calculated magnetic order, leaves out its orbital and dipolar parts, and isn't given as a value. At Sb in Pd₂MnSb it was 15% too large (Phys. Rev. C 13, OSTI 7362589).", "The isomer shift is against InSb, from the density at the nucleus by a straight line that is fitted to the measured shifts of 16 sites. In our tests that line put InSb itself at +0.47 mm/s, and not at zero. How well it ranks similar crystals hasn't been tested.", "Spin–orbit coupling is left out, which can move the gradients at and beside Sb. In our tests it moved some heavy elements' by next to nothing, and Bi's in Bi₂Se₃ by over half.", "The gradients are those of the magnetic state, whose order, uneven filling of the orbitals or slight distortion can give a site a gradient or an asymmetry that the structure's symmetry forbids.", "The remaining notes are on the crystal's structure and ground state.", "r²SCAN puts the magnetic metals Cr, Fe and Co too low in energy beside many of their compounds, so one that has been made can seem unstable, most of all where that element is among its competing phases.", "r²SCAN can give a metal moments that are too large, or that the real one lacks, and can choose the wrong order."], "caution": "The crystal's structure or ground state is in some doubt; see the notes after the results.", "values": {"sites": {"Sb1": {"isomer_shift_mm_per_s": -0.46, "quadrupole_coupling_mm_per_s": -9.0, "Vzz_1e21_V_per_m2": 20.5, "asymmetry": 0.33, "Vzz_axis": "along b", "contact_hyperfine_field_T": null}, "Sb2": {"isomer_shift_mm_per_s": -0.37, "quadrupole_coupling_mm_per_s": 9.01, "Vzz_1e21_V_per_m2": -20.5, "asymmetry": 0.38, "Vzz_axis": "at 44° to its shortest bond (to Co)", "contact_hyperfine_field_T": null}, "Sb3": {"isomer_shift_mm_per_s": -0.38, "quadrupole_coupling_mm_per_s": 10.24, "Vzz_1e21_V_per_m2": -23.3, "asymmetry": 0.43, "Vzz_axis": "at 13° to its shortest bond (to Co)", "contact_hyperfine_field_T": null}, "Sb4": {"isomer_shift_mm_per_s": -0.43, "quadrupole_coupling_mm_per_s": 10.17, "Vzz_1e21_V_per_m2": -23.2, "asymmetry": 0.47, "Vzz_axis": "at 13° to its shortest bond (to Co)", "contact_hyperfine_field_T": null}, "Sb5": {"isomer_shift_mm_per_s": -0.37, "quadrupole_coupling_mm_per_s": 8.7, "Vzz_1e21_V_per_m2": -19.8, "asymmetry": 0.62, "Vzz_axis": "at 45° to its shortest bond (to Co)", "contact_hyperfine_field_T": null}}, "mean_isomer_shift_mm_per_s": -0.4}, "structure": {"cell": {"a": 5.632, "b": 3.235, "c": 19.17, "beta": 90.29}, "sites": [["Co", "1a", 0, 0, 0], ["Co", "1h", 0.5, 0.5, 0.5], ["Co", "2m", 0.0062, 0, 0.67], ["Co", "2n", 0.4912, 0.5, 0.8322], ["Ge", "2m", 0.1988, 0, 0.7858], ["Sb", "2m", 0.1822, 0, 0.1238], ["Sb", "2m", 0.194, 0, 0.4523], ["Sb", "2n", 0.3022, 0.5, 0.2833], ["Sb", "2n", 0.3061, 0.5, 0.9513], ["Sb", "2n", 0.3105, 0.5, 0.6206]], "relaxed_in": "r²SCAN", "starting_structure": "a calculated one from the Alexandria database"}, "ground_state": {"method": "r²SCAN", "program": "dft", "energy_above_hull_meV_per_atom": 99, "magnetic_order": "ferrimagnetic", "kind_of_order_is_decided_in_this_method": false}, "notes_on_the_results": {"notes": ["At Sb1 the calculation gives a contact hyperfine field of −4.4 T, counted as positive along the crystal's net spin moment.", "At Sb2 the calculation gives a contact hyperfine field of +4.0 T, counted as positive along the crystal's net spin moment.", "At Sb3 the calculation gives a contact hyperfine field of +6.0 T, counted as positive along the crystal's net spin moment.", "At Sb4 the calculation gives a contact hyperfine field of +6.1 T, counted as positive along the crystal's net spin moment.", "At Sb5 the calculation gives a contact hyperfine field of +8.1 T, counted as positive along the crystal's net spin moment.", "By Löwdin's projections, Sb2's valence shell holds 1.71 s and 3.37 p electrons, of which the p orbital along the axis of Vzz holds 1.27 electrons, and the two across it 1.05 each on average; Sb3's valence shell holds 1.69 s and 3.30 p electrons, of which the p orbital along the axis of Vzz holds 1.25 electrons, and the two across it 1.03 each on average; Sb4's valence shell holds 1.70 s and 3.32 p electrons, of which the p orbital along the axis of Vzz holds 1.26 electrons, and the two across it 1.03 each on average. These counts move charge from anions to cations, so they compare only between sites with like neighbours, and to about 0.03 electron. In our tests such counts followed large changes of a gradient, but not always those of about 10%. In a few test crystals an s electron was worth about −19 mm/s of shift, and a p electron +1.", "The remaining notes are on the crystal's structure and ground state.", "The magnetic order is undecided, since the lowest states are too close to rank with confidence."]}, "run_times": {"this_property": ["r²SCAN single point with electric field gradients, 2 runs (18 atoms, spin-polarised): 2.4 min (252 k-points) and 5.0 min (528 k-points) on 16 vCPUs (Intel Xeon).", "r²SCAN single point (18 atoms, 264 k-points, spin-polarised): 1.8 min on 16 vCPUs (AMD EPYC).", "Together these used 2.4 vCPU-hours."]}}